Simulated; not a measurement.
{"formula": "CrPd3Au4", "space_group": "Immm", "property": "magnetocrystalline anisotropy and orbital moments", "method": {"name": "r²SCAN with spin–orbit coupling, in the projected form, by second variation, summed by tetrahedra", "program": "dft", "known_error": "On 20 ferromagnetic metals in our tests, given their measured structures and orders, it had the measured easy direction for 16 and the anisotropy constant within a factor of two for 10, but another order can reverse its sign. r²SCAN has no unique form for spins that can tilt. On 60 random magnets with small cells, in the DFT code but with smearing, older PAW data and coarser k-meshes, the spin–orbit part in its multicollinear form, which we trust less, differed from the projected form's by a median of 21%, and had the other sign for 6. In the projected form, second variation came within 10% of self-consistent runs for 56 of the 58 of those that had both."}, "notes": ["With so heavy an element, second variation can be a third off a self-consistent result.", "The anisotropy is for 0 K, and includes the dipolar energy. We haven't tested the orbital moments against measurements.", "An element's sites are numbered as they come in the structure.", "The remaining notes are on the crystal's structure and ground state.", "r²SCAN puts the magnetic metals Cr, Fe and Co too low in energy beside many of their compounds, so one that has been made can seem unstable, most of all where that element is among its competing phases.", "r²SCAN can give a metal moments that are too large, or that the real one lacks, and can choose the wrong order."], "structure": {"cell": {"a": 3.961, "b": 4.026, "c": 16.22}, "sites": [["Cr", "2a", 0, 0, 0], ["Pd", "2c", 0.5, 0.5, 0], ["Pd", "4j", 0.5, 0, 0.1209], ["Au", "4i", 0, 0, 0.2513], ["Au", "4j", 0.5, 0, 0.3802]], "relaxed_in": "r²SCAN", "starting_structure": "a guess, made by putting other elements into another crystal's structure, and relaxing or resizing it with learned potentials"}, "values": {"anisotropy_constant_MJ_per_m3": 0.3, "anisotropy_energy_meV_per_magnetic_atom": 0.24, "easy_axis": "[0.52 1 0]", "hard_axis": "[2 −1 0]", "direction_is_clear_of_the_k_point_error": true, "orbital_moments_μB": {"spins along [0.52 1 0]": {"Cr": 0.011, "Pd1": 0.014}, "spins along c": {"Cr": 0.008, "Pd1": 0.001}}}, "ground_state": {"method": "r²SCAN", "program": "dft", "energy_above_hull_meV_per_atom": 3, "magnetic_order": "antiferromagnetic"}, "notes_on_the_results": {"notes": ["In the calculated order, spins are opposed in all of the Cr–Cr pairs at 3.96 Å and in all at 4.03 Å. The real crystal's pattern can be another.", "Spin–orbit coupling is added to the collinear state by second variation. In r²SCAN the spin moments within atomic spheres are Cr ±3.59 μB.", "The easiest direction is [0.52 1 0]. Spins along c cost 0.239 meV per magnetic atom more, and along [2 −1 0], the hardest, 0.375. The barrier between the first two is K = 0.296 MJ/m³, to within about 0.049 from the k-points and how they are summed. The order has less symmetry than the crystal, and this is for the domain whose spins are reversed by the shortest step along [1 −1 1] and kept by that along [111].", "In meV per magnetic atom, the energy along c less that along [0.52 1 0] is made of +0.290 from spin–orbit coupling in second variation with smearing, −0.029 from removing the smearing and −0.022 from the dipolar fields between the atoms (without a sample's shape). Half the change in each element's spin–orbit energy is Cr −0.007, Pd +0.093, Au +0.181. That splits what two elements cause together equally between them, and would add up to the first part if second order were exact.", "Orbital moments are means over a site's atoms, projected on orthogonalised (Löwdin) atomic orbitals, in second variation, and positive where parallel to the atom's spin.", "The dipolar part is summed over the spin density of the run without spin–orbit coupling. It leaves out each atom's field on itself, taking an atom to be all the points that lie nearest to it.", "In its projected form, r²SCAN sees the spin density only along the direction that is being tested, so a tilt of the spins away from that direction has no exchange field.", "The finest k-mesh has 1,536 points. The directions' energies are summed on it by tetrahedra, which have no smearing but converge more slowly with the k-mesh. The density, the spin and orbital moments and the elements' shares have a Gaussian smearing of 0.1 eV. The PAW data and the cutoff, of 528 eV, are the defaults of the DFT code."]}, "run_times": {"this_property": ["r²SCAN single point (16 atoms, 192 k-points, spin-polarised): 25 s on 16 vCPUs (Intel Xeon).", "NumPy and SciPy, dipolar sum over the spin density: 4 s on 16 vCPUs (Intel Xeon).", "r²SCAN single point with force-theorem magnetic anisotropy, continued from the converged state (16 atoms, 192 k-points, 1,536-point k-mesh for the non-self-consistent bands, spin-polarised): 6.5 min on 16 vCPUs (Intel Xeon).", "Together these used 1.9 vCPU-hours."]}}